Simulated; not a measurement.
{"formula": "Ba2Pt4BiSb3", "space_group": "P-4m2", "property": "Bader charges", "method": {"name": "r²SCAN+rVV10, with Bader's analysis of the density", "program": "our DFT code", "known_error": "In our tests on over 100 crystals, our DFT code's and VASP's mean charges of an element differed by 0.01 e in the median, and by about 0.3 e at most, in perchlorates, where our DFT code's match a calculation with all the electrons."}, "notes": ["Sites are numbered by element in the order of the structure's list, and are given only where an element's atoms differ by 0.05 e or more.", "A Bader charge is not an oxidation state: in a salt it's usually smaller, and in an alloy it also counts how the atoms share the space.", "Our own script averages the atoms' charges, and gives any maximum of the density on a bond between two like atoms of a non-metal or metalloid to those atoms.", "Electrons between the atoms, as in an electride, count as an atom's unless the density has a maximum there.", "The values leave out spin–orbit coupling."], "structure": {"cell": {"a": 4.796, "c": 10.621}, "sites": [["Ba", "2g", 0, 0.5, 0.242], ["Pt", "1a", 0, 0, 0], ["Pt", "1b", 0.5, 0.5, 0], ["Pt", "2g", 0, 0.5, 0.6284], ["Bi", "1c", 0.5, 0.5, 0.5], ["Sb", "1d", 0, 0, 0.5], ["Sb", "2g", 0, 0.5, 0.8794]], "relaxed_in": "r²SCAN+rVV10", "starting_structure": "a calculated one from the Alexandria database"}, "values": {"mean_charges_e": {"Ba": 1.3, "Pt": -0.98, "Bi": 0.4, "Sb": 0.3}, "charges_of_unlike_sites_e": {"Pt1": -0.87, "Pt2": -0.87, "Pt3": -1.08, "Sb1": 0.21, "Sb2": 0.34}, "mean_basin_volumes_Å3": {"Ba": 25.2, "Pt": 25.2, "Bi": 23.8, "Sb": 23.0}}, "ground_state": {"method": "r²SCAN+rVV10", "program": "our DFT code", "energy_above_hull_meV_per_atom": 14, "magnetic_order": "none"}, "run_times": {"this_property": ["Our DFT code, r²SCAN+rVV10 single point with Bader charges (10 atoms, 384 k-points): 56 s on 4 vCPUs (AMD EPYC)."]}}